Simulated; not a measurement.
{"formula": "YCu6O8Cl", "space_group": "Fm-3m", "property": "magnetic moments under pressure", "method": {"name": "r²SCAN, from cells of slightly less and more volume with the shape and atoms relaxed, at 0 K", "program": "dft", "known_error": "In our tests of r²SCAN on three strongly magnetic metals, the net moment's fall with pressure was within 12% of the measured one in two of them, but three times too small in YFe₂, and in 29 crystals whose d ln m/d ln V was 1 or more, another meta-GGA found no magnetic order in half, and typically differed by a factor of two in the rest."}, "notes": ["Those differ slightly, which adds to the error of any difference between the runs, and can by itself fail a check.", "The remaining notes are on the crystal's structure and ground state.", "Without a U, r²SCAN can turn an insulating oxide or halide with moments into a metal.", "r²SCAN can give a metal moments that are too large, or that the real one lacks, and can choose the wrong order."], "caution": "The crystal's structure or ground state is in some doubt; see the notes after the results.", "structure": {"cell": {"a": 9.177}, "sites": [["Y", "4a", 0, 0, 0], ["Cu", "24d", 0, 0.25, 0.25], ["Cl", "4b", 0.5, 0.5, 0.5], ["O", "32f", 0.1446, 0.1446, 0.1446]], "relaxed_in": "r²SCAN", "starting_structure": "a calculated one from the Materials Project"}, "values": {"log_moment_slope_with_log_volume": 0.22, "hydrostatic_bulk_modulus_GPa": 157}, "ground_state": {"method": "r²SCAN", "program": "dft", "energy_above_hull_meV_per_atom": 0, "magnetic_order": "ferrimagnetic"}, "notes_on_the_results": {"notes": ["With 2% less and more volume (steps of 0.02 in ln V), and the shape and atoms relaxed, in the same magnetic order, the pressure changes by +3.29 and −3.00 GPa, which is a bulk modulus of 157 GPa.", "The integral of the spin density's size, which is 0.22 μB per atom, changes by −0.46% when squeezed and by +0.44% when stretched, so d ln m/d ln V is 0.22. The net moment doesn't change.", "The remaining notes are on the crystal's structure and ground state.", "In its magnetic order, a distortion strains the crystal by up to 0.4% and shifts atoms by up to 0.03 Å, which is averaged out in the structure that is given."]}, "run_times": {"this_property": ["r²SCAN relaxation in a fixed cell, 5 runs (16 atoms, 8×8×8 k-mesh, spin-polarised): from 28 s (2 steps) to 73 s (4 steps) on 16 vCPUs (AMD EPYC), summing to 3.8 min.", "r²SCAN relaxation in a fixed cell (16 atoms, 8×8×8 k-mesh, spin-polarised, 4 steps): 2.7 min on 16 vCPUs (AMD EPYC).", "Together these used 1.7 vCPU-hours."]}}